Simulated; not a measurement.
{"formula": "CsInTe2", "space_group": "C2/c", "property": "spin–orbit splittings at the band edges", "method": {"name": "r²SCAN with spin–orbit coupling", "program": "dft", "known_error": "In our tests on 11 semiconductors with no atom heavier than tellurium, r²SCAN's split-off energies were typically 5% under the measured ones (in Carrier and Wei, arXiv:cond-mat/0403409), while its gaps are usually too narrow, and its spin splittings have had only one test against measurement (Sakano et al., arXiv:1205.3005)."}, "notes": ["The bands, and so the gap, were made self-consistent with spin–orbit coupling, with no atom moved.", "The crystal has an inversion, which with time reversal keeps every level twofold, so no band's spins are split.", "The remaining notes are on the crystal's structure and ground state.", "The gap in r²SCAN+rVV10 is typically 20 to 30% too narrow, by our tests.", "With spin–orbit coupling a gap in r²SCAN+rVV10 is usually too narrow, so it needn't be nearer the real one than the gap without."], "caution": "The crystal's structure or ground state is in some doubt; see the notes after the results.", "structure": {"cell": {"a": 12.387, "b": 12.387, "c": 18.161, "beta": 99.83}, "sites": [["Cs", "8f", 0.0354, 0.1874, 0.3966], ["Cs", "8f", 0.2158, 0.4368, 0.1125], ["In", "8f", 0.1028, 0.1871, 0.6647], ["In", "8f", 0.1463, 0.4368, 0.8334], ["Te", "4e", 0, 0.4209, 0.25], ["Te", "4e", 0, 0.9542, 0.25], ["Te", "8f", 0.0471, 0.3127, 0.9314], ["Te", "8f", 0.2042, 0.0606, 0.5679], ["Te", "8f", 0.2337, 0.188, 0.2513]], "relaxed_in": "r²SCAN+rVV10", "starting_structure": "a measured one from the Crystallography Open Database"}, "values": {"r²SCAN_gap_without_the_coupling_eV": 1.94, "r²SCAN_gap_with_the_coupling_eV": 1.73, "valence_top_at": "Γ", "conduction_bottom_at": "Γ", "valence_spin_splitting_meV": 0, "valence_spin_splitting_coefficient_α_eV_Å": 0, "conduction_spin_splitting_meV": 0, "conduction_spin_splitting_coefficient_α_eV_Å": 0}, "measured": ["Measured on CsInTe2 (I4/mcm): band gap 2.16 eV."], "ground_state": {"method": "r²SCAN+rVV10", "program": "dft", "energy_above_hull_meV_per_atom": 0, "magnetic_order": "none"}, "notes_on_the_results": {"notes": ["Without the coupling, neither edge is a threefold level that lies clear of the other bands, so no split-off energy is given.", "The remaining notes are on the crystal's structure and ground state.", "The ground state's band edges weren't searched for again with spin–orbit coupling, so its gap with that may be too wide."]}, "run_times": {"this_property": ["r²SCAN single point (32 atoms, 9 k-points): 20 s on 4 vCPUs (AMD EPYC).", "r²SCAN single point (32 atoms, 30 k-points): 53 s on 16 vCPUs (Intel Xeon).", "r²SCAN single point with band energies, 3 runs (32 atoms, 9 k-points): from 29 s (bands at 10 k-points) to 62 s (bands at 46 k-points) on 16 vCPUs (Intel Xeon), summing to 2.2 min.", "r²SCAN+SOC single point with band energies (32 atoms, 9 k-points, with a search for the band edges over many further k-points): 69 s on 16 vCPUs (Intel Xeon).", "Together these used 69 vCPU-minutes."]}}